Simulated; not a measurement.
{"formula": "Ca6Zn2Ga", "space_group": "Immm", "property": "Bader charges", "method": {"name": "r²SCAN, with Bader's analysis of the density", "program": "our DFT code", "known_error": "In our tests on over 100 crystals, our DFT code's and VASP's mean charges of an element differed by 0.01 e in the median, and by about 0.3 e at most, in perchlorates, where our DFT code's match a calculation with all the electrons."}, "notes": ["Sites are numbered by element in the order of the structure's list, and are given only where an element's atoms differ by 0.05 e or more.", "A Bader charge is not an oxidation state: in a salt it's usually smaller, and in an alloy it also counts how the atoms share the space.", "Our own script averages the atoms' charges, and gives any maximum of the density on a bond between two like atoms of a non-metal or metalloid to those atoms.", "Electrons between the atoms, as in an electride, count as an atom's unless the density has a maximum there.", "The remaining notes are on the crystal's structure and ground state.", "r²SCAN can give a metal moments that are too large, or that the real one lacks, and can choose the wrong order."], "caution": "The crystal's structure or ground state is in some doubt; see the notes after the results.", "values": {"mean_charges_e": {"Ca": 1.17, "Zn": -2.14, "Ga": -2.68}, "charges_of_unlike_sites_e": {"Ca1": 1.13, "Ca2": 1.17, "Ca3": 1.21, "Zn1": -2.26, "Zn2": -2.02, "Ga1": -2.96, "Ga2": -2.4}, "mean_basin_volumes_Å3": {"Ca": 19.5, "Zn": 47.8, "Ga": 59.9}, "electrons_outside_the_atoms_per_formula_unit": null}, "structure": {"cell": {"a": 9.95, "b": 10.315, "c": 10.661}, "sites": [["Ca", "8l", 0, 0.3152, 0.2506], ["Ca", "8m", 0.1981, 0, 0.1649], ["Ca", "8n", 0.272, 0.325, 0], ["Zn", "4g", 0, 0.1632, 0], ["Zn", "4i", 0, 0, 0.3821], ["Ga", "2b", 0, 0.5, 0.5], ["Ga", "2d", 0.5, 0, 0.5]], "relaxed_in": "r²SCAN", "starting_structure": "a calculated one from the Alexandria database"}, "ground_state": {"method": "r²SCAN", "program": "our DFT code", "energy_above_hull_meV_per_atom": 35, "magnetic_order": "ferromagnetic", "kind_of_order_is_decided_in_this_method": false}, "notes_on_the_results": {"notes": ["The density has maxima away from the nuclei, whose electrons belong to no atom.", "Some maxima of the density away from the nuclei are so faint that a small change of the density could remove them, so we give no value for the electrons outside the atoms. Summed over a formula unit's atoms, the charges equal the number of those electrons, so the mean charges share that doubt.", "The remaining notes are on the crystal's structure and ground state.", "The magnetic order is undecided, since no order with opposed spins was tried."]}, "run_times": {"this_property": ["Our DFT code, r²SCAN single point with Bader charges (18 atoms, 192 k-points, spin-polarised): 3.1 min on 16 vCPUs (Intel Xeon)."]}}